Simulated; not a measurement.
{"series": "decomposition of an adsorbed fragment, as the reaction changes (crystal: Ge; face: (001)-2×1; cover of the other sites: none; site: the two atoms of one dimer; site's atoms: Ge and Sn; other atom's group: H)", "what_changes": "the reaction", "about": "These values are gathered from the members' own records, and the series may have further members that aren't given here. A pair of members is compared in the methods that have both. The methods disagree on it if two put it in opposite orders, each by more than any stated margin, and it's otherwise too close to tell if one is within that margin. Signs are counted likewise. A percentage is null where the mean size is within the margin. Agreement between methods doesn't show that they're right.", "quantities": [{"quantity": "the barrier from the lowest earlier minimum on the surface to the saddle, in eV", "methods_and_checks": ["Plane-wave PAW DFT on slabs in the DFT code, with no zero-point terms. A learned potential proposed the structures, r²SCAN+rVV10 converged them, and any other method is a single point on those. This sort of step missed our check against measurements. Against a barrier that we estimated from the measured lifetime of SiH₃ on Si(001) and an assumed prefactor, with zero-point terms added and the lowest of our mechanisms, r²SCAN+rVV10 was 0.34 eV too low (36% of its size). On the same structures the error was 0.34 eV (37%) in HSE06-D3(BJ), 0.53 eV (56%) in rev-vdW-DF2, 0.40 eV (43%) in RPBE. RPBE has no dispersion term, so can put a state that dispersion binds, as it does a large adsorbed molecule, far too high. The methods' agreement is therefore also counted without it."], "members": [{"member": "BH₂* → BH* + H*, at the two atoms of one dimer (Ge–BH₂ and Sn–H)", "note": "Its own record lists a doubt. ", "r²SCAN+rVV10": 1.79, "HSE06-D3(BJ)": 1.92, "rev-vdW-DF2": 1.66, "RPBE": 1.76}, {"member": "GeH₃* → GeH₂* + H*, at the two atoms of one dimer (Ge–GeH₃ and Sn–H)", "note": "Its value was withheld."}, {"member": "PH₂* → PH* + H*, at the two atoms of one dimer (Ge–PH₂ and Sn–H)", "r²SCAN+rVV10": 2.38, "HSE06-D3(BJ)": 2.6, "rev-vdW-DF2": 2.15, "RPBE": 2.32}, {"member": "SiH₃* → SiH₂* + H*, at the two atoms of one dimer (Ge–SiH₃ and Sn–H)", "note": "Its own record lists a doubt. In one of its states a bare dimer is flat, and the methods disagree on what that costs.", "r²SCAN+rVV10": 1.19, "HSE06-D3(BJ)": 1.31, "rev-vdW-DF2": 1.36, "RPBE": 1.44}], "agreement": {"margin": 0.03, "all methods but RPBE": {"on_each_member's_sign": {"agree": 3, "disagree": 0}, "on_each_pair's_order": {"agree": 3, "disagree": 0}}, "all methods": {"on_each_member's_sign": {"agree": 3, "disagree": 0}, "on_each_pair's_order": {"agree": 3, "disagree": 0}}, "HSE06-D3(BJ) against r²SCAN+rVV10": {"on_each_member's_sign": {"agree": 3, "disagree": 0}, "on_each_pair's_order": {"agree": 3, "disagree": 0}, "mean_difference": 0.157, "mean_absolute_difference_as_percent_of_the_mean_size": 8.8, "mean_absolute_difference_in_changes_between_members_as_percent_of_their_mean_size": 8.4}, "rev-vdW-DF2 against r²SCAN+rVV10": {"on_each_member's_sign": {"agree": 3, "disagree": 0}, "on_each_pair's_order": {"agree": 3, "disagree": 0}, "mean_difference": -0.0633, "mean_absolute_difference_as_percent_of_the_mean_size": 9.9, "mean_absolute_difference_in_changes_between_members_as_percent_of_their_mean_size": 33.6}, "RPBE against r²SCAN+rVV10": {"on_each_member's_sign": {"agree": 3, "disagree": 0}, "on_each_pair's_order": {"agree": 3, "disagree": 0}, "mean_difference": 0.0533, "mean_absolute_difference_as_percent_of_the_mean_size": 6.3, "mean_absolute_difference_in_changes_between_members_as_percent_of_their_mean_size": 26.1}}}, {"quantity": "the largest rise on the whole way from the reactants to the products, any desorption included, in eV", "methods_and_checks": ["Plane-wave PAW DFT on slabs in the DFT code, with no zero-point terms. A learned potential proposed the structures, r²SCAN+rVV10 converged them, and any other method is a single point on those. This sort of step missed our check against measurements. Against a barrier that we estimated from the measured lifetime of SiH₃ on Si(001) and an assumed prefactor, with zero-point terms added and the lowest of our mechanisms, r²SCAN+rVV10 was 0.34 eV too low (36% of its size). On the same structures the error was 0.34 eV (37%) in HSE06-D3(BJ), 0.53 eV (56%) in rev-vdW-DF2, 0.40 eV (43%) in RPBE. RPBE has no dispersion term, so can put a state that dispersion binds, as it does a large adsorbed molecule, far too high. The methods' agreement is therefore also counted without it."], "members": [{"member": "BH₂* → BH* + H*, at the two atoms of one dimer (Ge–BH₂ and Sn–H)", "note": "Its own record lists a doubt. ", "r²SCAN+rVV10": 1.79, "HSE06-D3(BJ)": 1.92, "rev-vdW-DF2": 1.66, "RPBE": 1.76}, {"member": "GeH₃* → GeH₂* + H*, at the two atoms of one dimer (Ge–GeH₃ and Sn–H)", "note": "Its value was withheld."}, {"member": "PH₂* → PH* + H*, at the two atoms of one dimer (Ge–PH₂ and Sn–H)", "r²SCAN+rVV10": 2.38, "HSE06-D3(BJ)": 2.6, "rev-vdW-DF2": 2.15, "RPBE": 2.32}, {"member": "SiH₃* → SiH₂* + H*, at the two atoms of one dimer (Ge–SiH₃ and Sn–H)", "note": "Its own record lists a doubt. In one of its states a bare dimer is flat, and the methods disagree on what that costs.", "r²SCAN+rVV10": 1.19, "HSE06-D3(BJ)": 1.31, "rev-vdW-DF2": 1.36, "RPBE": 1.44}], "agreement": {"margin": 0.03, "all methods but RPBE": {"on_each_member's_sign": {"agree": 3, "disagree": 0}, "on_each_pair's_order": {"agree": 3, "disagree": 0}}, "all methods": {"on_each_member's_sign": {"agree": 3, "disagree": 0}, "on_each_pair's_order": {"agree": 3, "disagree": 0}}, "HSE06-D3(BJ) against r²SCAN+rVV10": {"on_each_member's_sign": {"agree": 3, "disagree": 0}, "on_each_pair's_order": {"agree": 3, "disagree": 0}, "mean_difference": 0.157, "mean_absolute_difference_as_percent_of_the_mean_size": 8.8, "mean_absolute_difference_in_changes_between_members_as_percent_of_their_mean_size": 8.4}, "rev-vdW-DF2 against r²SCAN+rVV10": {"on_each_member's_sign": {"agree": 3, "disagree": 0}, "on_each_pair's_order": {"agree": 3, "disagree": 0}, "mean_difference": -0.0633, "mean_absolute_difference_as_percent_of_the_mean_size": 9.9, "mean_absolute_difference_in_changes_between_members_as_percent_of_their_mean_size": 33.6}, "RPBE against r²SCAN+rVV10": {"on_each_member's_sign": {"agree": 3, "disagree": 0}, "on_each_pair's_order": {"agree": 3, "disagree": 0}, "mean_difference": 0.0533, "mean_absolute_difference_as_percent_of_the_mean_size": 6.3, "mean_absolute_difference_in_changes_between_members_as_percent_of_their_mean_size": 26.1}}}, {"quantity": "the reaction energy, in eV", "methods_and_checks": ["Plane-wave PAW DFT on slabs in the DFT code, with no zero-point terms. A learned potential proposed the structures, r²SCAN+rVV10 converged them, and any other method is a single point on those. This sort of step missed our check against measurements. Against a barrier that we estimated from the measured lifetime of SiH₃ on Si(001) and an assumed prefactor, with zero-point terms added and the lowest of our mechanisms, r²SCAN+rVV10 was 0.34 eV too low (36% of its size). On the same structures the error was 0.34 eV (37%) in HSE06-D3(BJ), 0.53 eV (56%) in rev-vdW-DF2, 0.40 eV (43%) in RPBE. RPBE has no dispersion term, so can put a state that dispersion binds, as it does a large adsorbed molecule, far too high. The methods' agreement is therefore also counted without it."], "members": [{"member": "BH₂* → BH* + H*, at the two atoms of one dimer (Ge–BH₂ and Sn–H)", "note": "Its own record lists a doubt.", "r²SCAN+rVV10": -0.02, "HSE06-D3(BJ)": 0.11, "rev-vdW-DF2": 0.2, "RPBE": 0.25}, {"member": "GeH₃* → GeH₂* + H*, at the two atoms of one dimer (Ge–GeH₃ and Sn–H)", "note": "Its own record lists a doubt.", "r²SCAN+rVV10": -0.38, "HSE06-D3(BJ)": -0.31, "rev-vdW-DF2": -0.22, "RPBE": -0.15}, {"member": "PH₂* → PH* + H*, at the two atoms of one dimer (Ge–PH₂ and Sn–H)", "r²SCAN+rVV10": 0.05, "HSE06-D3(BJ)": 0.09, "rev-vdW-DF2": 0.09, "RPBE": 0.19}, {"member": "SiH₃* → SiH₂* + H*, at the two atoms of one dimer (Ge–SiH₃ and Sn–H)", "note": "Its own record lists a doubt. In one of its states a bare dimer is flat, and the methods disagree on what that costs.", "r²SCAN+rVV10": -0.2, "HSE06-D3(BJ)": -0.13, "rev-vdW-DF2": -0.02, "RPBE": 0.05}], "agreement": {"margin": 0.03, "all methods but RPBE": {"on_each_member's_sign": {"agree": 2, "disagree": 0, "too_close_to_tell": 2}, "on_each_pair's_order": {"agree": 5, "disagree": 1}}, "all methods": {"on_each_member's_sign": {"agree": 2, "disagree": 1, "too_close_to_tell": 1}, "on_each_pair's_order": {"agree": 5, "disagree": 1}}, "HSE06-D3(BJ) against r²SCAN+rVV10": {"on_each_member's_sign": {"agree": 3, "disagree": 0, "too_close_to_tell": 1}, "on_each_pair's_order": {"agree": 5, "disagree": 0, "too_close_to_tell": 1}, "mean_difference": 0.0775, "mean_absolute_difference_as_percent_of_the_mean_size": 47.7, "mean_absolute_difference_in_changes_between_members_as_percent_of_their_mean_size": 18.4}, "rev-vdW-DF2 against r²SCAN+rVV10": {"on_each_member's_sign": {"agree": 2, "disagree": 0, "too_close_to_tell": 2}, "on_each_pair's_order": {"agree": 5, "disagree": 1}, "mean_difference": 0.15, "mean_absolute_difference_as_percent_of_the_mean_size": 92.3, "mean_absolute_difference_in_changes_between_members_as_percent_of_their_mean_size": 38.1}, "RPBE against r²SCAN+rVV10": {"on_each_member's_sign": {"agree": 2, "disagree": 1, "too_close_to_tell": 1}, "on_each_pair's_order": {"agree": 5, "disagree": 1}, "mean_difference": 0.223, "mean_absolute_difference_as_percent_of_the_mean_size": 136.9, "mean_absolute_difference_in_changes_between_members_as_percent_of_their_mean_size": 27.9}}}]}